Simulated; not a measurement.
{"formula": "Rb3La2PaSe6", "space_group": "C2/m", "property": "altermagnetism and spin splitting", "method": {"name": "r²SCAN+rVV10", "program": "dft", "known_error": "Its classing of a given order agreed with a second analysis for all 137 antiferromagnets in our tests, so it is as sure as the calculated order and structure."}, "notes": ["These values belong to the calculated collinear order, which may well not be the real one, and another order would have others.", "The values leave out spin–orbit coupling.", "The remaining notes are on the crystal's structure and ground state.", "Few compounds of Pa have been made, so a missing competing phase is likelier than usual.", "A partly filled 5f shell has several states in r²SCAN, and a calculation can end in one that is up to 0.1 eV per atom above the lowest, with another gap and another ranking of the magnetic orders.", "The moments on protactinium are the spins alone, without the orbital moment, which opposes the spin and is usually as large or larger. The real moments on protactinium, and their order, may be quite different, or they may vanish.", "r²SCAN puts the filled 5f levels of protactinium too high and the empty ones too low, which can close a gap.", "r²SCAN+rVV10 can give a metal moments that are too large, or that the real one lacks, and can choose the wrong order."], "values": {"is_altermagnet": false, "largest_spin_moment_within_a_sphere_μB": 1.3}, "structure": {"cell": {"a": 7.578, "b": 13.139, "c": 8.296, "beta": 107.74}, "sites": [["Rb", "2a", 0, 0, 0], ["Rb", "4g", 0, 0.3305, 0], ["La", "4h", 0, 0.1651, 0.5], ["Pa", "2d", 0, 0.5, 0.5], ["Se", "4i", 0.2466, 0, 0.7068], ["Se", "8j", 0.2293, 0.3377, 0.7045]], "relaxed_in": "r²SCAN+rVV10", "starting_structure": "a calculated one from the Alexandria database"}, "ground_state": {"method": "r²SCAN+rVV10", "program": "dft", "energy_above_hull_meV_per_atom": 24, "magnetic_order": "antiferromagnetic"}, "notes_on_the_results": {"notes": ["In the calculated order, spins are parallel out to 7.58 Å, and opposed in all of the Pa–Pa pairs at 8.30 Å and in all at 9.38 Å. The real crystal's pattern can be another.", "It isn't an altermagnet, since a translation takes one spin's atoms to the other's, which makes the two spins' bands the same at every k-point. None of the orders that were searched is one."]}}